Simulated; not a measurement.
{"formula": "FeIr5Al6", "space_group": "Cmmm", "property": "Mössbauer parameters", "of": {"nucleus": "57Fe"}, "method": {"name": "r²SCAN", "program": "dft", "known_error": "In our tests its isomer shifts missed 37 measured ones by 0.07 mm/s on average, and its splittings were typically a quarter off, but far more in FeSi, FeP and FeSe and where d orbitals are nearly degenerate."}, "notes": ["The parameters are for atoms at rest. Velocities are for the γ ray of 14.41 keV. The splitting has the sign of eQVzz, for the excited level's tabulated quadrupole moment Q of +160 mb (Stone, IAEA, INDC(NDS)-0833, 2021).", "The isomer shift is against α-iron, at room temperature, from the density at the nucleus by a straight line that is fitted to the measured shifts of 37 sites.", "Spin–orbit coupling is left out, which can move the gradients at and beside Ir. In our tests it moved some heavy elements' by next to nothing, and Bi's in Bi₂Se₃ by over half."], "values": {"sites": {"Fe": {"isomer_shift_mm_per_s": 0.42, "quadrupole_splitting_mm_per_s": -0.14, "Vzz_1e21_V_per_m2": -0.82, "asymmetry": 0.39, "Vzz_axis": "along c"}}}, "structure": {"cell": {"a": 4.198, "b": 12.598, "c": 5.936}, "sites": [["Fe", "2a", 0, 0, 0], ["Ir", "2d", 0, 0, 0.5], ["Ir", "4i", 0, 0.3335, 0], ["Ir", "4j", 0, 0.3322, 0.5], ["Al", "4l", 0, 0.5, 0.2411], ["Al", "8n", 0, 0.1626, 0.2447]], "relaxed_in": "r²SCAN", "starting_structure": "a calculated one from the Alexandria database"}, "ground_state": {"method": "r²SCAN", "program": "dft", "energy_above_hull_meV_per_atom": 0, "magnetic_order": "none"}, "notes_on_the_results": {"notes": ["At Fe, a coarser mesh of k-points changes the quadrupole splitting by 0.01 mm/s.", "By Löwdin's projections, Fe's d orbitals hold 7.16 electrons, and dxy + dx²−y² − (dxz + dyz)/2 − dz² is −0.02, with z along the axis of Vzz. These counts move charge from anions to cations, so they compare only between sites with like neighbours, and to about 0.03 electron. A positive imbalance makes Vzz more positive, but uneven p orbitals, which aren't counted, often outweigh it."]}, "run_times": {"this_property": ["r²SCAN single point with electric field gradients (12 atoms, 1,200 k-points): 17 s on 16 vCPUs (AMD EPYC).", "r²SCAN single point with electric field gradients (12 atoms, 540 k-points): 29 s on 4 vCPUs (AMD EPYC).", "r²SCAN single point (12 atoms, 540 k-points): 32 s on 4 vCPUs (AMD EPYC).", "Together these used 8.6 vCPU-minutes."]}}